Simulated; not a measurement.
{"formula": "Zr2Pd3Au3", "space_group": "R32", "property": "Mössbauer parameters", "of": {"nucleus": "197Au"}, "method": {"name": "r²SCAN", "program": "dft", "known_error": "Those of linear gold(I) were 11 to 38% too small, and those of square-planar gold(III) up to 1.9 mm/s off, most of all where the measured one is near zero."}, "notes": ["Spin–orbit coupling is left out, which can move the gradients at and beside Au. In our tests it moved some heavy elements' by next to nothing, and Bi's in Bi₂Se₃ by over half.", "The line was fitted to shifts from −1.47 to +2.45 mm/s, so one outside that range may be further off."], "structure": {"cell": {"a": 7.352, "c": 8.954}, "sites": [["Zr", "6c", 0, 0, 0.2477], ["Pd", "9d", 0.2495, 0, 0], ["Au", "9e", 0.747, 0, 0.5]], "relaxed_in": "r²SCAN", "starting_structure": "a calculated one from the Alexandria database"}, "values": {"sites": {"Au": {"isomer_shift_mm_per_s": null, "quadrupole_splitting_mm_per_s": -2.23, "Vzz_1e21_V_per_m2": -21.0, "asymmetry": 0.01, "Vzz_axis": "towards a neighbouring Pd"}}}, "ground_state": {"method": "r²SCAN", "program": "dft", "energy_above_hull_meV_per_atom": 38, "magnetic_order": "none"}, "notes_on_the_results": {"notes": ["The parameters are for atoms at rest. Velocities are for the γ ray of 77.3 keV. The splitting has the sign of eQVzz, for the ground level's tabulated quadrupole moment Q of +547 mb (Stone, IAEA, INDC(NDS)-0833, 2021).", "At Au the isomer shift comes out as +4.00 mm/s.", "By Löwdin's projections in the DFT code, Au's d orbitals hold 9.60 electrons, and dxy + dx²−y² − (dxz + dyz)/2 − dz² is +0.02, with z along the axis of Vzz. These counts move charge from anions to cations, so they compare only between sites with like neighbours, and to about 0.03 electron. A positive imbalance makes Vzz more positive, but uneven p orbitals, which aren't counted, often outweigh it.", "The isomer shift is against a source in Pt, from the density at the nucleus by a straight line that is fitted to the measured shifts of 12 sites. It misses those by nearly a fifth of their range, so the shift isn't given as a value."]}, "run_times": {"this_property": ["r²SCAN single point with electric field gradients (8 atoms, 2,916 k-points): 1.7 min on 4 vCPUs (Intel Xeon).", "r²SCAN single point with electric field gradients on a coarser k-mesh as a check (8 atoms, 1,372 k-points): 62 s on 4 vCPUs (Intel Xeon).", "r²SCAN single point (8 atoms, 686 k-points): 39 s on 4 vCPUs (AMD EPYC).", "Together these used 13 vCPU-minutes."]}}